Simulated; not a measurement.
{"series": "The residual resistivity of aluminides with Ta on sites of Al, about 12 for each 100 of all the crystal's sites", "what_changes": "the host", "about": "These values are gathered from the members' own records, and the series may have further members that aren't given here. A pair of members is compared in the methods that have both. The methods disagree on it if two put it in opposite orders, each by more than any stated margin, and it's otherwise too close to tell if one is within that margin. Signs are counted likewise. A percentage is null where the mean size is within the margin. Agreement between methods doesn't show that they're right.", "quantities": [{"quantity": "the residual resistivity, in µΩ·cm", "methods_and_checks": ["The Kubo–Greenwood formula on plane-wave DFT in VASP, with our own extrapolation from an added scattering rate η to none, in three random supercells of about 200 sites, with their atoms at rest after relaxations by a learned potential and then PBEsol. The cells' scatter leaves a value unsure by several per cent or more, in all the methods alike, so close members' order is unsure. We didn't calculate whether a crystal would hold so much disorder. We compared about 680 of our results with about 3 defects for each 100 sites, in PBEsol, with the dilute limit by another method and program, which they needn't match exactly. In hosts with ample carriers, about 530 defects with no spin gave a median of 0.99 times that limit, with four fifths between 0.78 and 1.22 times, and all between 0.3 and 2.5. Another 70 weak scatterers, whose limit is under 5 µΩ·cm, gave 0.8 to 2.3 times, and 34 that were run with spin 0.2 to 1.9. In semimetals and other hosts with few carriers, 46 gave 0.1 to 3.3 times. That leaves out the cases that we call unresolved and ten whose guests lay in another place, and no larger amount was compared. The functionals share these errors, so their spread is no bound on them. This method narrowly passed its lab check on crystals. r²SCAN (or PBEsol, for three with moments) was off by a factor of 1.32 on average, where our limit for passing is 1.35, against the measured residual resistivities of 21 crystals with 2 to 26% of vacancies or solutes. It gave 0.6 to 1.3 times the measured value, but 3.5 times for one nitride whose perfect crystal is unstable. It put in the right order all ten pairs that differ only in amount, and whose measured values differ by over 20%. None had interstitials or exchanged atoms, and none was of NiAl, TiN, Ru, Mo, Rh or Ir."], "members": [{"member": "CuAl2 (θ phase), with 11.9 for each 100 of all its sites, which is 18% of its Al sites", "r²SCAN": 122.0, "PBEsol": 117.0, "LDA": 116.0}, {"member": "NiAl (CsCl type), with 11.8 for each 100 of all its sites, which is 24% of its Al sites", "note": "Its moments began parallel, and its electrons' spins never flip. Unaligned moments or spin–orbit coupling could raise the value. r²SCAN tends to overestimate metals' moments.", "PBEsol": 108.0, "r²SCAN": 107.0, "LDA": 109.0}, {"member": "RuAl (CsCl type), with 11.8 for each 100 of all its sites, which is 24% of its Al sites", "r²SCAN": 60.5, "PBEsol": 58.5, "LDA": 59.0}], "agreement": {"margin": 2.0, "all methods": {"on_each_member's_sign": {"agree": 3, "disagree": 0}, "on_each_pair's_order": {"agree": 3, "disagree": 0}}, "PBEsol against r²SCAN": {"on_each_member's_sign": {"agree": 3, "disagree": 0}, "on_each_pair's_order": {"agree": 3, "disagree": 0}, "mean_difference": -2.0, "mean_absolute_difference_as_percent_of_the_mean_size": 2.8, "mean_absolute_difference_in_changes_between_members_as_percent_of_their_mean_size": 9.8}, "LDA against r²SCAN": {"on_each_member's_sign": {"agree": 3, "disagree": 0}, "on_each_pair's_order": {"agree": 3, "disagree": 0}, "mean_difference": -1.83, "mean_absolute_difference_as_percent_of_the_mean_size": 3.3, "mean_absolute_difference_in_changes_between_members_as_percent_of_their_mean_size": 13.0}}}]}